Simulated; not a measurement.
{"formula": "Sr3GeSe4", "space_group": "Pmm2", "property": "Bader charges", "method": {"name": "r²SCAN+rVV10, with Bader's analysis of the density", "program": "our DFT code", "known_error": "In our tests on over 100 crystals, our DFT code's and VASP's mean charges of an element differed by 0.01 e in the median, and by about 0.3 e at most, in perchlorates, where our DFT code's match a calculation with all the electrons."}, "notes": ["Sites are numbered by element in the order of the structure's list, and are given only where an element's atoms differ by 0.05 e or more.", "A Bader charge is not an oxidation state: in a salt it's usually smaller, and in an alloy it also counts how the atoms share the space.", "Our own script averages the atoms' charges, and gives any maximum of the density on a bond between two like atoms of a non-metal or metalloid to those atoms.", "The remaining notes are on the crystal's structure and ground state.", "The gap in r²SCAN+rVV10 is typically 20 to 30% too narrow, by our tests."], "caution": "The crystal's structure or ground state is in some doubt; see the notes after the results.", "structure": {"cell": {"a": 4.287, "b": 12.236, "c": 4.424}, "sites": [["Sr", "1a", 0, 0, 0], ["Sr", "2h", 0.5, 0.2553, 0.4967], ["Ge", "1b", 0, 0.5, 0.0299], ["Se", "1c", 0.5, 0, 0.4996], ["Se", "1d", 0.5, 0.5, 0.3894], ["Se", "2g", 0, 0.2581, 0.9977]], "relaxed_in": "r²SCAN+rVV10", "starting_structure": "a calculated one from the Open Quantum Materials Database"}, "values": {"mean_charges_e": {"Sr": 1.5, "Ge": 0.71, "Se": -1.3}, "charges_of_unlike_sites_e": {"Se1": -1.5, "Se2": -0.95, "Se3": -1.37}, "mean_basin_volumes_Å3": {"Sr": 19.2, "Ge": 22.4, "Se": 38.0}}, "ground_state": {"method": "r²SCAN+rVV10", "program": "our DFT code", "energy_above_hull_meV_per_atom": 69, "magnetic_order": "none"}, "notes_on_the_results": {"notes": ["The remaining notes are on the crystal's structure and ground state.", "The crystal's relaxation began in space group Pm with 8 atoms in the primitive cell, and ended within 0.03 Å of the higher symmetry of space group Pmm2.", "Another structure of this formula, one from Alexandria in space group Pmn2_1, lies 19 meV per atom below the crystal."]}, "run_times": {"this_property": ["Our DFT code, r²SCAN+rVV10 single point with Bader charges (8 atoms, 168 k-points): 35 s on 4 vCPUs (AMD EPYC)."]}}